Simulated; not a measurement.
{"formula": "Sr4CaO5", "space_group": "I4/m", "property": "point defect", "of": {"defect": "La on Sr's site"}, "method": {"name": "DD-RSH-CAM supercell at one k-point, with the atoms held where r²SCAN left them after a search in PBEsol, and corrected for its size", "program": "VASP 6.6.1, with our DFT code for the band gap and the permittivities, and pydefect 0.10.1 for the correction", "known_error": "Seventeen donors' levels were 0.19 eV from measured ones on average, but the six deeper than 0.1 eV were 0.4 off and the worst 1.7."}, "notes": ["Charges from +1 to −1 were calculated, in a supercell of 50 atoms whose images lie 9.5 Å apart. There, at one mean-value k-point, away from Γ, VASP relaxed ten defect structures with PBEsol, and then, with r²SCAN, the best at each charge that the defect held. A relaxation stops, often at its first step in the second functional, once it is predicted to gain under 4 meV more in the first or 8 meV in the second, and that gain is counted. One that runs out of steps may have up to 50 meV left. The size correction (after Kumagai and Oba) uses a static permittivity of 18 to 23 by axis.", "Only the nearest neighbours are listed, so longer bonds may be left out.", "The remaining notes are on the crystal's structure and ground state.", "The gap in r²SCAN is typically 20 to 30% too narrow, by our tests."], "caution": "Some of these results are doubtful; see the notes after them.", "structure": {"cell": {"a": 8.044, "c": 5.101}, "sites": [["Sr", "8h", 0.2021, 0.3995, 0], ["Ca", "2a", 0, 0, 0], ["O", "2b", 0, 0, 0.5], ["O", "8h", 0.0952, 0.7102, 0]], "relaxed_in": "r²SCAN", "starting_structure": "a calculated one from the Alexandria database"}, "values": {"host_band_gap_eV": 6.52, "stable_charges": [1, 0], "further_charges_may_be_stable": true, "transition_levels": [{"charges": "+1/0", "above_valence_band_eV": 6.5, "below_conduction_band_eV": 0.02, "kind": "shallow donor"}]}, "ground_state": {"method": "r²SCAN", "program": "our DFT code", "energy_above_hull_meV_per_atom": 20, "magnetic_order": "none"}, "notes_on_the_results": {"notes": ["VASP then ran DD-RSH-CAM on two of the defect's structures and on the perfect cell, with the atoms held. Those are the states that were stable in r²SCAN or might become so, with any other spin that lay lowest in PBEsol but that neither of the two could hold, and the hybrid hasn't tested any other charge. The valence-band top is the perfect cell's highest level, moved by r²SCAN's step from its k-point to the true top, and the gap of 6.5 eV is DD-RSH-CAM's by our DFT code. DD-RSH-CAM's share of exact exchange falls from 100% at short range to 28% at long range, which is the inverse of the crystal's electronic permittivity, and is half way between at 0.3 Å.", "As the Fermi level rises through the gap, the defect's charge goes from +1 to 0. (+1/0) is shallow: no deeper state of its electron was found, and a hydrogen-like model with a calculated band mass of 0.53 free-electron masses binds it by roughly 0.02 eV. No negative state was found to be stable in the gap.", "Counting from the valence-band top, the study from r²SCAN's energies, in HSE06's gap of 4.9 eV, has (+1/0) shallow, about 0.02 eV from the conduction-band bottom by a hydrogen-like model.", "At a charge of +1, it has 6 O at 2.45 to 2.52 Å, where Sr had 6 O at 2.53 to 2.64 Å.", "In DD-RSH-CAM some of the charge is in a band at a charge of 0, so that state is left out.", "Where La has a partly filled d or f shell, its levels are less sure, since its structures and spins come from semilocal functionals, and a hybrid too can misplace such a shell. At a charge of −1 the extra electrons spread widely from each of the search's usual starting structures that settled in PBEsol, whose conduction band lies too low. So four distorted starting structures were relaxed again at a k-point where that band lies 0.66 eV higher. None gave a settled structure with those electrons localised in the gap. A DX centre isn't ruled out.", "These further numbers aren't settled. A state at a charge of 0 isn't counted, since some of the charge is in a band. If it is counted, then by DD-RSH-CAM's own states, at +1 and 0, (+1/0) lies 0.57 eV below the conduction-band bottom. The energy of so spread an electron depends on the cell. At its one k-point, the perfect crystal's lowest empty level lies 0.23 eV above the conduction-band bottom, and the electron gains up to 0.54 eV by exchange with itself.", "A shallow level's depth isn't the hybrid's own, since the model takes its mass and permittivity from the study in r²SCAN. In our tests on nine oxides of Zn, Cd or main-group metals, DD-RSH-CAM's gap was always wider than the measured one, by 0.7 eV on average. So this gap may be too wide, and levels may lie nearer one edge or both than is given."]}, "run_times": {"this_property": ["Our DFT code, r²SCAN DFPT permittivity and Born charges with their ground state (10 atoms, 48 k-points, further k-points of its own for the field's response): 18 s on 4 vCPUs (AMD EPYC).", "Our DFT code, RPA@r²SCAN dielectric matrix at one q-point with its ground state (10 atoms, 3 k-points, 688 empty bands, 150 eV screening cutoff): 10 s on 16 vCPUs (AMD EPYC).", "Our DFT code, DD-RSH-CAM single point (10 atoms, 45 k-points): 19 s on 16 vCPUs (AMD EPYC).", "Our DFT code, DD-RSH-CAM's screened stand-in single point with band energies (10 atoms, 45 k-points, bands at 2 k-points): 32 s on 16 vCPUs (AMD EPYC).", "Our DFT code, r²SCAN single point (10 atoms, 48 k-points): 6 s on 4 vCPUs (AMD EPYC).", "Our DFT code, HSE06 single point with band energies (10 atoms, 45 k-points, bands at 2 k-points): 27 s on 16 vCPUs (AMD EPYC).", "Our DFT code, r²SCAN single point with band energies (10 atoms, 6×6×6 k-mesh, bands at 4 k-points): 10 s on 4 vCPUs (AMD EPYC).", "Our DFT code, r²SCAN DFPT Γ-point phonons, permittivity and Born charges with their ground state (10 atoms, 48 k-points, further k-points of its own for the field's response): 15 s on 16 vCPUs (AMD EPYC).", "pydefect, finite-size charge corrections, 10 runs: 2 to 3 s each on 4 vCPUs (AMD EPYC), summing to 24 s.", "Its runs, timed or not, include those on the perfect crystal, and the semilocal search for the defect's structures."]}}